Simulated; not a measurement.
{"material": "amorphous Hf₆₁Zr₃₀Sc₉ oxynitride with 18% N", "family": "amorphous high-κ oxides", "design": {"base": "Hf", "second": "Zr", "second_percent": 30, "third": "Sc", "third_percent": 9, "fourth": null, "fourth_percent": 0, "nitrogen": 18}, "nominal_atomic_percent": {"Hf": 21.84, "N": 11.56, "O": 52.65, "Sc": 3.22, "Zr": 10.74}, "method": "One cell of this glass, which learned potentials quenched from the melt and DFT then relaxed. One cell's values scatter about the glass's. Springs kept the hot anions from pairing. So fast a quench leaves more disorder than a real glass has, and the composition may really crystallise or unmix. VASP then calculated the cells in r²SCAN+rVV10 at one k-point, without spin. A cell counts as relaxed if no force is over 0.15 eV/Å. A learned potential proposes how the ions follow a strain or a field, and directions in which it slides are pinned. That can leave one cell's modulus a fifth too high. The moduli are Voigt's averages, an upper bound. Neighbours are counted within 1.32 times the cation's usual distance to its three nearest anions, and their means are over the cations. The mean bond length averages each kind of bond's median. The formation energy is from the elements' crystals and molecules, whose runs had their own cutoff and k-meshes, with no correction. The electrons' responses are plain r²SCAN's. The spectrum is of independent electrons on a finer mesh, with the empty bands raised by HSE06's shift. Tauc's line is fitted where α is 30,000 to 200,000 per cm, and no gap is given where it ends well below the cells' lowest transitions. The index is at 633 nm, from ε∞ in a finite field, with that spectrum's dispersion.", "check_against_measurements": {"summary": "Against measurements on dense films and bulk glasses of oxides and oxynitrides, this method's mean error, and its root-mean-square error in a change, were: density 1% low and 5% (45 cases); Young's modulus 18% low and 21% (29 cases); index 1% high and 3% (34 cases); dielectric constant κ 3% low and 37% (76 cases); Tauc gap 13% low and 23% (31 cases, and 1 with no value). Over amorphous materials of all sorts, they were 1% high and 2% for 50 bond lengths, and 1% high and 13% for 53 coordination numbers. No formation energy or thermal conductivity was compared.", "properties": {"density": {"bar": "met", "least_change_taken_as_resolved": "12%"}, "Young's modulus": {"bar": "missed, with an error in a change of 21% (23% among films), against a bar of 11% and 64% for predicting no change", "least_change_taken_as_resolved": "26%"}, "refractive index": {"bar": "missed, with an error in a change of 4.1% among films, against a bar of 3.5% and 19% for predicting no change", "least_change_taken_as_resolved": "7%"}, "dielectric constant κ": {"bar": "missed, with an error in a change of 37% (45% among films), against a bar of 15% and 90% for predicting no change", "least_change_taken_as_resolved": "57%"}, "Tauc gap": {"bar": "missed, with an error in a change of 23%, against a bar of 9% and 39% for predicting no change", "least_change_taken_as_resolved": "26%"}, "mean bond length": {"bar": "missed, with an error in a change of 2.7% among films, against a bar of 2% and 22% for predicting no change", "least_change_taken_as_resolved": "4%"}, "mean coordination number": {"bar": "missed, with an error in a change of 13% (15% among films), against a bar of 10% and 69% for predicting no change", "least_change_taken_as_resolved": "17%"}}}, "known_limit": "In the comparison with measurements, five of nine films with much La or Zr had a calculated κ of 1.6 to 1.8 times the measured one, though two of LaLuO₃ had a third too little. So a rise in κ that comes from adding either may not be real.", "atoms_in_the_cell": {"Hf": 21, "N": 11, "O": 52, "Sc": 3, "Zr": 11}, "density_g_per_cm3": 7.883, "youngs_modulus_gpa": 135.391, "mean_coordination": 6.143, "mean_bond_length_angstrom": 2.127, "formation_energy_ev_per_atom": -3.325, "bulk_modulus_gpa": 89.496, "shear_modulus_gpa": 54.249, "failures": [], "structure_from_the_learned_potential": {"cubic_cell_side_angstrom": 10.795, "positions_angstrom": {"Hf": [[3.673, 8.144, 7.775], [8.614, 1.215, 10.6], [5.704, 6.974, 2.331], [8.954, 8.322, 5.388], [6.613, 2.145, 8.177], [2.613, 5.869, 1.764], [7.14, 0.163, 5.275], [3.461, 9.067, 1.452], [3.661, 0.604, 9.867], [9.062, 4.21, 9.107], [9.439, 0.148, 2.931], [9.07, 8.701, 0.654], [6.496, 9.547, 8.295], [0.413, 5.485, 5.829], [10.568, 3.195, 2.777], [8.426, 5.774, 1.497], [0.632, 8.178, 3.117], [6.131, 0.259, 2.112], [4.323, 1.764, 5.602], [1.282, 2.39, 7.859], [4.129, 9.317, 4.454]], "N": [[4.923, 2.097, 9.357], [10.558, 9.739, 1.705], [1.538, 3.901, 2.198], [4.149, 7.178, 1.028], [2.484, 9.544, 3.306], [3.633, 4.085, 0.687], [7.685, 2.95, 9.981], [7.907, 10.613, 1.174], [8.941, 5.885, 10.339], [10.511, 8.29, 9.865], [10.525, 1.605, 4.068]], "O": [[5.462, 3.329, 6.856], [9.765, 7.231, 2.1], [1.734, 0.774, 9.021], [2.96, 6.582, 8.707], [5.309, 9.19, 2.523], [7.404, 0.412, 9.043], [4.65, 10.734, 0.718], [2.346, 1.597, 0.623], [1.807, 8.834, 8.224], [5.645, 2.344, 1.75], [1.385, 5.644, 0.033], [4.465, 9.982, 8.59], [8.733, 3.852, 2.126], [7.621, 5.853, 8.215], [6.442, 5.273, 0.75], [0.634, 0.658, 6.674], [7.997, 6.657, 5.692], [1.687, 7.757, 1.37], [10.719, 3.082, 9.514], [7.758, 8.463, 9.521], [9.704, 8.843, 7.195], [2.368, 9.646, 10.654], [0.037, 3.486, 6.735], [7.615, 1.376, 3.489], [7.346, 7.625, 1.281], [5.823, 0.765, 6.751], [2.752, 1.788, 3.996], [7.143, 9.248, 6.411], [2.941, 2.638, 6.738], [10.292, 4.359, 4.425], [8.522, 1.052, 6.32], [5.556, 7.739, 8.43], [1.927, 6.573, 3.613], [2.38, 3.743, 8.902], [2.341, 5.244, 6.207], [8.138, 3.51, 7.394], [8.131, 9.631, 4.016], [6.971, 5.534, 3.171], [10.094, 0.18, 9.741], [7.684, 3.7, 5.016], [5.012, 7.452, 4.155], [10.673, 9.722, 4.362], [4.052, 5.095, 3.109], [3.316, 8.049, 5.862], [4.974, 5.77, 6.39], [5.354, 0.252, 4.197], [10.594, 7.227, 4.917], [5.079, 3.01, 4.176], [10.367, 5.866, 7.631], [10.131, 1.636, 1.297], [5.271, 4.948, 9.126], [3.243, 10.742, 5.746]], "Sc": [[6.486, 6.514, 9.812], [3.601, 6.19, 4.861], [0.806, 0.245, 0.41]], "Zr": [[9.271, 7.25, 8.606], [6.861, 3.508, 3.212], [1.715, 3.587, 0.046], [5.449, 3.614, 10.707], [3.863, 4.511, 7.69], [6.915, 5.137, 6.426], [0.281, 10.044, 8.175], [9.379, 2.694, 5.626], [1.599, 7.546, 10.067], [3.566, 3.102, 2.594], [1.445, 0.337, 4.719]]}}, "structure_relaxed_by_dft": {"cubic_cell_side_angstrom": 10.735, "positions_angstrom": {"Hf": [[3.694, 8.0, 7.685], [8.598, 1.249, 10.524], [5.669, 6.891, 2.338], [8.966, 8.325, 5.314], [6.654, 2.148, 8.057], [2.631, 5.832, 1.703], [7.069, 0.181, 5.233], [3.454, 9.004, 1.396], [3.653, 0.584, 9.769], [9.021, 4.25, 9.078], [9.369, 0.147, 2.887], [9.024, 8.654, 0.567], [6.431, 9.55, 8.231], [0.402, 5.451, 5.836], [10.516, 3.181, 2.778], [8.416, 5.767, 1.523], [0.656, 8.118, 3.078], [6.095, 0.241, 2.091], [4.274, 1.756, 5.577], [1.235, 2.361, 7.808], [4.093, 9.257, 4.415]], "N": [[4.895, 2.093, 9.23], [10.509, 9.676, 1.678], [1.558, 3.881, 2.222], [4.174, 7.129, 0.934], [2.453, 9.5, 3.26], [3.6, 4.023, 0.664], [7.618, 2.966, 9.895], [7.884, 10.579, 1.16], [8.887, 5.931, 10.3], [10.445, 8.224, 9.71], [10.434, 1.592, 4.072]], "O": [[5.456, 3.341, 6.801], [9.714, 7.224, 2.11], [1.709, 0.776, 8.998], [2.951, 6.445, 8.612], [5.257, 9.121, 2.521], [7.375, 0.428, 9.002], [4.667, 10.63, 0.655], [2.392, 1.553, 0.677], [1.854, 8.72, 8.16], [5.6, 2.3, 1.742], [1.352, 5.566, 0.031], [4.397, 9.891, 8.502], [8.68, 3.823, 2.11], [7.535, 5.794, 8.251], [6.41, 5.175, 0.878], [0.595, 0.646, 6.653], [8.125, 6.649, 5.899], [1.696, 7.695, 1.319], [10.597, 2.981, 9.48], [7.719, 8.474, 9.465], [9.705, 8.835, 7.103], [2.331, 9.583, 10.561], [0.01, 3.482, 6.703], [7.558, 1.403, 3.48], [7.28, 7.565, 1.227], [5.743, 0.722, 6.726], [2.71, 1.775, 3.999], [7.147, 9.213, 6.374], [2.913, 2.613, 6.733], [10.216, 4.355, 4.405], [8.321, 1.152, 6.394], [5.565, 7.705, 8.415], [1.972, 6.526, 3.553], [2.296, 3.73, 8.857], [2.327, 5.178, 6.143], [8.116, 3.577, 7.342], [8.043, 9.597, 3.958], [7.025, 5.59, 3.253], [10.032, 0.105, 9.738], [7.606, 3.715, 4.974], [5.029, 7.402, 4.176], [10.567, 9.651, 4.328], [4.149, 5.109, 3.014], [3.248, 7.98, 5.78], [4.921, 5.813, 6.432], [5.301, 0.271, 4.166], [10.591, 7.183, 4.885], [5.023, 3.022, 4.167], [10.351, 5.818, 7.673], [10.109, 1.642, 1.304], [5.221, 4.958, 9.14], [3.207, 10.66, 5.717]], "Sc": [[6.419, 6.522, 9.87], [3.594, 6.125, 4.812], [0.824, 0.236, 0.437]], "Zr": [[9.118, 7.231, 8.418], [6.786, 3.554, 3.162], [1.687, 3.516, 0.052], [5.428, 3.555, 10.624], [3.822, 4.477, 7.7], [6.863, 5.143, 6.407], [0.323, 9.935, 8.188], [9.288, 2.703, 5.589], [1.568, 7.45, 9.954], [3.54, 3.047, 2.572], [1.41, 0.313, 4.715]]}}, "run_times": ["melt and quench on the learned potential PET-MAD-S 1.6 (with VASP's single points, to correct its pressure), 6 runs (95 to 100 atoms): 3,369 to 8,551 s each on 4 vCPUs (AMD EPYC, Intel Xeon).", "r²SCAN+rVV10 relaxation in VASP, 6 runs (95 to 100 atoms): 381 to 1,180 s each on 16 vCPUs (AMD EPYC).", "r²SCAN response to a field in VASP, 4 runs (98 to 100 atoms): 956 to 2,885 s each on 16 vCPUs (AMD EPYC, Intel Xeon).", "r²SCAN+rVV10 force constants in VASP, 4 runs (98 to 100 atoms): 697 to 1,283 s each on 16 vCPUs (AMD EPYC).", "r²SCAN+rVV10 elastic constants in VASP, 6 runs (95 to 100 atoms): 963 to 1,458 s each on 16 vCPUs (AMD EPYC, Intel Xeon).", "HSE06 levels in VASP, 4 runs (98 to 100 atoms): 152 to 361 s each on 16 vCPUs (AMD EPYC, Intel Xeon).", "r²SCAN optical spectrum in VASP, 4 runs (98 to 100 atoms): 570 to 1,070 s each on 16 vCPUs (AMD EPYC, Intel Xeon)."]}